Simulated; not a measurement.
{"formula": "RbNaTiO3", "space_group": "C2/c", "property": "dielectric response", "method": {"name": "r²SCAN perturbation theory, at 0 K", "program": "dft", "known_error": "In our tests against measurements, in r²SCAN, electronic permittivities under 5, in transition metals' compounds, were typically 10% off (4 crystals), and static ones under 20 were 4% off (85, mostly measured at room temperature)."}, "notes": ["The indices and the reflectance, at normal incidence, hold well below the gap and above the vibrations, and the polarisability is by Clausius and Mossotti's relation. A single permittivity is a mean over directions, and the single index and the reflectance follow from the mean electronic permittivity. The principal indices are listed lowest first, and the birefringence is their spread.", "Tensors have x along a and y in the plane of a and b, and a Born tensor is that of the atom at its site's listed position, with a row for each direction of the field. An element's sites are numbered in the structure's order.", "The listed frequencies are harmonic, at Γ and transverse, with each degenerate set given once. Stability away from Γ wasn't calculated.", "The remaining notes are on the crystal's structure and ground state.", "In a wide-gap oxide of Ti, V, Nb, Ta, Mo or W, the gap in r²SCAN is typically 0 to 15% below the measured edge of absorption, by our tests."], "values": {"static_permittivity": 9.91, "electronic_permittivity": 3.2, "ionic_permittivity": 6.71, "refractive_index": 1.79, "principal_refractive_indices": [1.683, 1.763, 1.91], "birefringence": 0.227, "reflectance_below_the_gap": 0.08, "electronic_polarisability_Å3_per_formula_unit": 9.0, "static_permittivity_tensor": [[6.98, 0, -0.64], [0, 7.93, 0], [-0.64, 0, 14.8]], "electronic_permittivity_tensor": [[2.83, 0, -0.03], [0, 3.11, 0], [-0.03, 0, 3.65]], "born_charges_e": [{"site": "Rb", "mean": 1.23, "tensor": [[1.26, 0, 0.01], [0, 1.17, 0], [0.01, 0, 1.25]]}, {"site": "Na", "mean": 1.15, "tensor": [[1.33, 0, 0], [0, 1.14, 0], [0.01, 0, 1.0]]}, {"site": "Ti", "mean": 3.65, "tensor": [[2.45, 0, -0.14], [0, 3.09, 0], [-0.16, 0, 5.42]]}, {"site": "O1", "mean": -1.84, "tensor": [[-1.21, 0, 0.04], [0, -2.97, 0], [0.07, 0, -1.35]]}, {"site": "O2", "mean": -2.09, "tensor": [[-1.92, 0.05, 0.04], [0.08, -1.21, 0.5], [0.03, 0.86, -3.16]]}], "infrared_active_frequencies_cm-1": [98, 99, 110, 171, 222, 231, 241, 280, 333, 355, 407, 425, 571, 666, 777], "permittivity_that_each_adds": [0.98, 0.47, 0.17, 0.29, 0.23, 0.3, 0.5, 0.18, 0.8, 2.14, 0.02, 0.02, 0.32, 0.09, 0.2], "other_optical_frequencies_cm-1": [36, 74, 98, 138, 168, 209, 214, 231, 234, 265, 291, 338, 402, 445, 508, 607, 640, 813], "highest_polar_longitudinal_frequency_cm-1": 863}, "structure": {"cell": {"a": 5.879, "b": 10.965, "c": 5.54, "beta": 92.3}, "sites": [["Rb", "4e", 0, 0.2326, 0.25], ["Na", "4e", 0, 0.9244, 0.25], ["Ti", "4e", 0, 0.5517, 0.25], ["O", "4e", 0, 0.7118, 0.25], ["O", "8f", 0.2146, 0.4924, 0.4985]], "relaxed_in": "r²SCAN", "starting_structure": "a calculated one from the Materials Project"}, "ground_state": {"method": "r²SCAN", "program": "dft", "energy_above_hull_meV_per_atom": 0, "magnetic_order": "none"}, "notes_on_the_results": {"notes": ["Of the 6.71 that the ions add to the mean permittivity, 2.14 comes from the vibration at 355 cm⁻¹ (kinetic energy 62% O and 34% Ti), 0.98 from that at 98 cm⁻¹ (57% Rb, 24% O and 16% Ti) and 0.80 from that at 333 cm⁻¹ (97% O). The polar vibrations' mean frequency, weighted by what each adds and taken over inverse squares, is 174 cm⁻¹.", "The lowest optical vibration's kinetic energy is 55% Rb and 36% O, and the highest one's 75% O and 25% Ti.", "The structure's symmetry forbids piezoelectricity."]}, "run_times": {"this_property": ["r²SCAN DFPT Γ-point phonons, permittivity and Born charges with their ground state (12 atoms, 60 k-points, further k-points of its own for the field's response): 4 s on one H100 GPU."]}}